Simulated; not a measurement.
{"series": "Al(CH3)3* → Al(CH3)2* + CH3* on γ-TiAl(110)", "what_changes": "the layer that covers the face", "about": "These values are gathered from the members' own records, and the series may have further members that aren't given here. A pair of members is compared in the methods that have both. The methods disagree on it if two put it in opposite orders, each by more than any stated margin, and it's otherwise too close to tell if one is within that margin. Signs are counted likewise. A percentage is null where the mean size is within the margin. Agreement between methods doesn't show that they're right.", "quantities": [{"quantity": "the top above the free molecule, in eV", "methods_and_checks": ["Plane-wave PAW DFT. rev-vdW-DF2 made the structures and vibrations, from starts that learned potentials proposed, and r²SCAN+rVV10, optB88-vdW and RPBE are single points on those structures. optB88-vdW is close kin to rev-vdW-DF2, so their agreement shows little. RPBE has no dispersion, so it binds large fragments too weakly, to the slab and to each other. A star marks what is adsorbed. Energies are electronic, with no zero-point energy unless they say so. PET-MAD ran with D3 dispersion. A covered cell keeps its whole layer, and no barrier to getting through that is counted. Against 15 barriers of small molecules on Ru, Rh, Ir and NiAl, derived from measurements (three are those of functionals that match molecular beams, one of them RPBE), the mean absolute error was 0.41 eV (46% of the mean size) in rev-vdW-DF2, 0.50 (55%) in r²SCAN+rVV10, 0.35 (39%) in optB88-vdW and 0.16 (18%) in RPBE. On average rev-vdW-DF2 put the 7 from the gas 0.56 eV (77%) too low, the 5 splittings on the surface 0.29 eV (31%) too low and the 3 recombinations 0.28 eV (22%) too high. In rev-vdW-DF2, 29 differences between them of over 0.2 eV (0.87 on average) were 58% off, and 86% had the right sign. So rev-vdW-DF2 missed our pass mark (0.2 eV and 25%, with differences under 50% off and 85% right in sign). RPBE met it. Trends between faces are barely tested. No measured case had a halogen, a precursor or a large ligand, or was on Mo or a silicide. That check is of clean faces. Among spectators only two values were checked, water's binding among O on Ru and CO's barrier to burning among O on Rh (with 0.44 of a layer, against the measured 0.5), and the mean absolute error was 0.18 eV (20% of the mean size) in rev-vdW-DF2, 0.33 (37%) in r²SCAN+rVV10, 0.18 (21%) in optB88-vdW and 0.27 (30%) in RPBE. These are too few for a pass."], "members": [{"member": "none", "rev-vdW-DF2": -0.95, "r²SCAN+rVV10": -1.17, "optB88-vdW": -0.92, "RPBE": -0.12}, {"member": "CH3CH(CH3)O*, 5 in the cell, or 3.7 a nm²", "note": "On the lowest proposed path DFT found no saddle, and its start relaxed straight to the products. Its own record lists doubts. ", "r²SCAN+rVV10": -0.05, "optB88-vdW": 0.04, "RPBE": 1.95}, {"member": "N(CH3)2*, 6 in the cell, or 4.4 a nm²", "note": "Its own record lists doubts. ", "rev-vdW-DF2": 0.97, "r²SCAN+rVV10": 0.8, "optB88-vdW": 0.88, "RPBE": 2.76}, {"member": "I*, 9 in the cell, or 6.6 a nm²", "note": "Its own record lists doubts. ", "rev-vdW-DF2": 1.17, "r²SCAN+rVV10": 0.91, "optB88-vdW": 1.47, "RPBE": 3.2}, {"member": "Br*, 10 in the cell, or 7.3 a nm²", "note": "On the lowest proposed path DFT couldn't converge this step's saddle, so the barrier is only an estimate, which may be too high or too low. Its own record lists doubts. ", "r²SCAN+rVV10": -0.23, "optB88-vdW": 0.0, "RPBE": 1.79}, {"member": "CH3*, 12 in the cell, or 8.8 a nm²", "note": "Its own record lists doubts. ", "rev-vdW-DF2": 1.44, "r²SCAN+rVV10": 1.0, "optB88-vdW": 1.87, "RPBE": 4.04}, {"member": "Cl*, 12 in the cell, or 8.8 a nm²", "note": "Its own record lists doubts. ", "rev-vdW-DF2": -0.34, "r²SCAN+rVV10": -0.33, "optB88-vdW": -0.44, "RPBE": 0.78}, {"member": "Al*, 24 in the cell, or 17.5 a nm²", "note": "Its own record lists doubts.", "rev-vdW-DF2": -0.79, "r²SCAN+rVV10": -0.87, "optB88-vdW": -0.86, "RPBE": -0.06}, {"member": "F*, 24 in the cell, or 17.5 a nm²", "note": "Its own record lists doubts. ", "rev-vdW-DF2": -0.2, "r²SCAN+rVV10": -0.3, "optB88-vdW": -0.37, "RPBE": 0.66}, {"member": "Ti*, 26 in the cell, or 19.0 a nm²", "note": "Its own record lists doubts. ", "r²SCAN+rVV10": -4.12, "optB88-vdW": -3.36, "RPBE": -2.29}]}]}